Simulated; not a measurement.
{"formula": "Li2O", "space_group": "Fm-3m", "property": "point defect", "of": {"defect": "V on Li's site"}, "method": {"name": "DD-RSH-CAM supercell at one k-point, with the atoms held where r²SCAN left them after a search in PBEsol, and corrected for its size", "program": "Our DFT code for the hybrid's energies, with VASP 6.6.1 for the search and the defect's orbitals, our DFT code for the band gap and the permittivities, and pydefect 0.10.1 for the correction", "known_error": "Only four levels of V to Ni in semiconductors were checked, which were 0.5 eV from measured ones on average and up to 1.2. Those checks against measurement, and any on this hybrid's levels in the notes, took its energies from VASP, and weren't repeated with our DFT code's, which are used here."}, "notes": ["Where V has a partly filled d or f shell, its levels are less sure, since its structures and spins are r²SCAN's, and a hybrid too can misplace such a shell.", "Only the nearest neighbours are listed, so longer bonds may be left out.", "The remaining notes are on the crystal's structure and ground state.", "The gap in r²SCAN is typically 20 to 30% too narrow, by our tests."], "caution": "Some of these results are doubtful; see the notes after them.", "values": {"host_band_gap_eV": 9.12, "stable_charges": [4, 3, 2, 1, 0, -1], "transition_levels": [{"charges": "+4/+3", "above_valence_band_eV": 0.61, "below_conduction_band_eV": 8.51}, {"charges": "+3/+2", "above_valence_band_eV": 1.83, "below_conduction_band_eV": 7.29}, {"charges": "+2/+1", "above_valence_band_eV": 5.11, "below_conduction_band_eV": 4.0}, {"charges": "+1/0", "above_valence_band_eV": 6.72, "below_conduction_band_eV": 2.4}, {"charges": "0/-1", "above_valence_band_eV": 7.83, "below_conduction_band_eV": 1.28}]}, "structure": {"cell": {"a": 4.573}, "sites": [["Li", "8c", 0.25, 0.25, 0.25], ["O", "4a", 0, 0, 0]], "relaxed_in": "r²SCAN", "starting_structure": "a measured one from the Crystallography Open Database"}, "ground_state": {"method": "r²SCAN", "program": "our DFT code", "energy_above_hull_meV_per_atom": 0, "magnetic_order": "none"}, "notes_on_the_results": {"notes": ["Charges from +4 to −4 were calculated, in a supercell of 81 atoms whose images lie 9.7 Å apart. There, at one mean-value k-point, away from Γ, VASP relaxed 48 defect structures with PBEsol, and then, with r²SCAN, the best at each charge that the defect held. A relaxation stops, often at its first step in the second functional, once it is predicted to gain under 4 meV more in the first or 8 meV in the second, and that gain is counted. One that runs out of steps may have up to 50 meV left. The size correction (after Kumagai and Oba) uses a static permittivity of 7.0.", "VASP then ran DD-RSH-CAM on nine of the defect's structures and on the perfect cell, with the atoms held. Those are the states that were stable in r²SCAN or might become so, and the hybrid hasn't tested any other charge. The valence-band top is the perfect cell's highest level, moved by r²SCAN's step from its k-point to the true top, and the gap of 9.1 eV is DD-RSH-CAM's by our DFT code. DD-RSH-CAM's share of exact exchange falls from 100% at short range to 37% at long range, which is the inverse of the crystal's electronic permittivity, and is half way between at 0.4 Å. Our DFT code then ran each of VASP's DD-RSH-CAM supercells again, with its own PAW files, starting from VASP's spins, and sought no other spin. The hybrid's energies and forces, the potentials for its size corrections and the perfect cell's levels are all our DFT code's. VASP's runs give only the shapes and heights of the defect's orbitals, which decide whether a state counts, and the atoms' shares of the spin.", "As the Fermi level rises through the gap, the defect's charge goes from +4 to +3, then +2, then +1, then 0, then −1. (+4/+3) lies 0.61 eV above the valence-band top and 8.51 eV below the conduction-band bottom. (+3/+2) lies 1.83 eV above the valence-band top and 7.29 eV below the conduction-band bottom. (+2/+1) lies 5.11 eV above the valence-band top and 4.00 eV below the conduction-band bottom. (+1/0) lies 6.72 eV above the valence-band top and 2.40 eV below the conduction-band bottom. (0/−1) lies 7.83 eV above the valence-band top and 1.28 eV below the conduction-band bottom.", "Counting from the valence-band top, the study from r²SCAN's energies, in HSE06's gap of 6.7 eV, has (+4/+3) at 0.08 eV; (+3/+2) at 1.15 eV; (+2/+1) at 3.56 eV; (+1/0) at 4.73 eV; (0/−1) at 5.76 eV. That puts (+4/+3) 6.57 eV, (+3/+2) 5.51 eV, (+2/+1) 3.09 eV, (+1/0) 1.93 eV and (0/−1) 0.89 eV below HSE06's conduction-band bottom. That study's figures are by VASP.", "At a charge of +4, it has 4 O at 1.73 Å, where Li had 4 O at 1.98 Å and 6 Li at 2.29 Å. At a charge of +3, with one unpaired electron and 97% of the atoms' spin on one V, it has 4 O at 1.81 Å, where Li had 4 O at 1.98 Å and 6 Li at 2.29 Å. At a charge of +2, with two unpaired electrons and 93% of the atoms' spin on one V, it has 4 O at 1.91 Å and 6 Li at 2.48 Å, where Li had 4 O at 1.98 Å and 6 Li at 2.29 Å. At a charge of +1, with three unpaired electrons and 95% of the atoms' spin on one V, it has 4 O at 2.00 to 2.11 Å and 3 Li at 2.39 Å, where Li had 4 O at 1.98 Å and 6 Li at 2.29 Å. At a charge of 0, with four unpaired electrons and 90% of the atoms' spin on one V, it has 4 O at 1.96 to 2.30 Å and 4 Li at 2.34 to 2.45 Å, where Li had 4 O at 1.98 Å and 6 Li at 2.29 Å, and lies 0.3 Å off the site.", "At a charge of +4, DD-RSH-CAM leaves a force of 2.4 eV/Å, net of any in the perfect cell, on an atom, so that state might gain up to some tenths of an eV by relaxing.", "In the study in r²SCAN, the last hole at a charge of +4 is bound hardly more deeply, if at all, than one that traps itself in the perfect crystal, which gains 0.48 eV with its self-interaction avoided. So it may belong or pass to the host, and that charge may not be stable. In our tests on nine oxides of Zn, Cd or main-group metals, DD-RSH-CAM's gap was always wider than the measured one, by 0.7 eV on average. So this gap may be too wide, and levels may lie nearer one edge or both than is given."]}, "run_times": {"this_property": ["Our DFT code, r²SCAN DFPT permittivity and Born charges with their ground state (3 atoms, 7×7×7 k-mesh): 1 s on 4 vCPUs (AMD EPYC).", "Our DFT code, RPA@r²SCAN dielectric matrix at one q-point with its ground state (3 atoms, 16 k-points, 215 empty bands, 150 eV screening cutoff): 3 s on 4 vCPUs (Intel Xeon).", "Our DFT code, DD-RSH-CAM single point (3 atoms, 6×6×6 k-mesh): 7 s on 16 vCPUs (Intel Xeon).", "Our DFT code, DD-RSH-CAM's screened stand-in single point with band energies (3 atoms, 6×6×6 k-mesh, bands at 1 k-point): 3 s on 16 vCPUs (Intel Xeon).", "Our DFT code, r²SCAN single point (3 atoms, 7×7×7 k-mesh): 1 s on 4 vCPUs (AMD EPYC).", "Our DFT code, HSE06 single point with band energies (3 atoms, 6×6×6 k-mesh, bands at 1 k-point): 3 s on 16 vCPUs (Intel Xeon).", "Our DFT code, r²SCAN single point with band energies (3 atoms, 9×9×9 k-mesh, bands at 4 k-points): 1 s on 4 vCPUs (AMD EPYC).", "Our DFT code, r²SCAN DFPT Γ-point phonons, permittivity and Born charges with their ground state (3 atoms, 7×7×7 k-mesh): 3 s on 4 vCPUs (AMD EPYC).", "pydefect, finite-size charge corrections, 65 runs: 2 to 4 s each on 4 vCPUs, summing to 2.4 min.", "Our DFT code, DD-RSH-CAM single point of a supercell, 10 runs (81 atoms, 1 k-point): from 58 s to 10 min (spin-polarised) on 4 vCPUs (Intel Xeon), summing to 50 min.", "Its runs, timed or not, include those on the perfect crystal, and the semilocal search for the defect's structures."]}}